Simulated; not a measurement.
{"material": "amorphous Si₆₈Al₂₂Ti₁₀ oxide", "family": "silicate glasses and oxynitrides", "design": {"base": "Si", "second": "Ti", "second_percent": 10, "third": "Al", "third_percent": 22, "fourth": null, "fourth_percent": 0, "nitrogen": 0}, "nominal_atomic_percent": {"Al": 7.61, "O": 65.4, "Si": 23.53, "Ti": 3.46}, "method": "The learned potential PET-MAD-S 1.6 cooled 6 melts of about 101 atoms (starting temperature 4000 to 4400 K) at 88 to 96 K/ps, with its pressure corrected to DFT's, to 45% of their starting temperature, and then to 300 K in a few ps. r²SCAN+rVV10 then relaxed each glass's atoms and volume at 0 K. Springs kept the hot anions from pairing. So fast a quench leaves more disorder than a real glass has, and the composition may really crystallise or unmix. VASP then calculated the cells in r²SCAN+rVV10 at one k-point, without spin. A cell counts as relaxed if no force is over 0.15 eV/Å. A learned potential proposes how the ions follow a strain or a field, and directions in which it slides are pinned. That can leave one cell's modulus a fifth too high. The moduli are Voigt's averages, an upper bound. Neighbours are counted within 1.32 times the cation's usual distance to its three nearest anions, and their means are over the cations. The mean bond length averages each kind of bond's median. The formation energy is from the elements' crystals and molecules, whose runs had their own cutoff and k-meshes, with no correction. The electrons' responses are plain r²SCAN's. The spectrum is of independent electrons on a finer mesh, with the empty bands raised by HSE06's shift. Tauc's line is fitted where α is 30,000 to 100,000 per cm, and no gap is given where it ends well below the cells' lowest transitions. The index is at 633 nm, from ε∞ in a finite field, with that spectrum's dispersion.", "check_against_measurements": {"summary": "Against measurements on dense films and bulk glasses of oxides and oxynitrides, this method's mean error, and its root-mean-square error in a change, were: density 1% low and 5% (45 cases); Young's modulus 18% low and 21% (29 cases); index 1% high and 3% (34 cases); dielectric constant κ 3% low and 37% (76 cases); Tauc gap 13% low and 23% (31 cases, and 1 with no value). Over amorphous materials of all sorts, they were 1% high and 2% for 50 bond lengths, and 1% high and 13% for 53 coordination numbers. No formation energy or thermal conductivity was compared.", "properties": {"density": {"bar": "met", "least_change_taken_as_resolved": "12%"}, "Young's modulus": {"bar": "missed, with an error in a change of 21% (23% among films), against a bar of 11% and 64% for predicting no change", "least_change_taken_as_resolved": "26%"}, "refractive index": {"bar": "missed, with an error in a change of 4.1% among films, against a bar of 3.5% and 19% for predicting no change", "least_change_taken_as_resolved": "7%"}, "dielectric constant κ": {"bar": "missed, with an error in a change of 37% (45% among films), against a bar of 15% and 90% for predicting no change", "least_change_taken_as_resolved": "57%"}, "Tauc gap": {"bar": "missed, with an error in a change of 23%, against a bar of 9% and 39% for predicting no change", "least_change_taken_as_resolved": "26%"}, "mean bond length": {"bar": "missed, with an error in a change of 2.7% among films, against a bar of 2% and 22% for predicting no change", "least_change_taken_as_resolved": "4%"}, "mean coordination number": {"bar": "missed, with an error in a change of 13% (15% among films), against a bar of 10% and 69% for predicting no change", "least_change_taken_as_resolved": "17%"}}}, "density_g_per_cm3": {"mean": 2.45, "standard_error": 0.028, "cells": 6}, "youngs_modulus_gpa": {"mean": 71.905, "standard_error": 1.283, "cells": 6}, "refractive_index": {"mean": 1.549, "standard_error": 0.006, "cells": 4}, "static_dielectric_constant": {"mean": 4.825, "standard_error": 0.1, "cells": 4}, "tauc_gap_ev": {"mean": 4.913, "standard_error": 0.117, "cells": 4}, "mean_coordination": {"mean": 4.086, "standard_error": 0.018, "cells": 6}, "mean_bond_length_angstrom": {"mean": 1.673, "standard_error": 0.002, "cells": 6}, "formation_energy_ev_per_atom": {"mean": -3.029, "standard_error": 0.007, "cells": 6}, "reuss_lower_bound_on_youngs_modulus_gpa": 64.571, "neighbours": {"Al": {"O": {"number": 4.152, "median_distance_angstrom": 1.761}}, "O": {"Al": {"number": 0.481, "median_distance_angstrom": 1.761}, "Si": {"number": 1.441, "median_distance_angstrom": 1.619}, "Ti": {"number": 0.239, "median_distance_angstrom": 1.823}}, "Si": {"O": {"number": 4.0, "median_distance_angstrom": 1.619}}, "Ti": {"O": {"number": 4.524, "median_distance_angstrom": 1.823}}}, "spectrum": {"note": "Near and below the gap it includes the defect states that so fast a quench leaves.", "photon_energy_ev": [3.9, 4.4, 4.9, 5.4, 5.9, 6.4, 6.9, 7.4, 7.9], "epsilon_2": [0.0, 0.0, 0.01, 0.083, 0.347, 0.583, 0.712, 0.663, 0.718]}, "notes_on_the_results": {"remarks": ["HSE06's highest filled and lowest empty levels at Γ, which may be a defect's, lie 3.84, 4.68, 4.71, 4.98 eV apart in the cells. It puts the six levels on each side of the gap 1.36 eV further apart, on average, than r²SCAN does.", "Tauc's line is fitted to the cells' mean r²SCAN spectrum of independent electrons, raised by that much, where α is 30,000 to 100,000 cm⁻¹. α first reaches 10,000 cm⁻¹ at 5.30 eV and 100,000 cm⁻¹ at 6.20 eV.", "The cells' own indices are 1.542, 1.564, 1.550, 1.540, and those cells' mean density is 2.413 g/cm³."]}, "run_times": ["melt and quench on the learned potential PET-MAD-S 1.6 (with VASP's single points, to correct its pressure), 6 runs (96 to 104 atoms): 5,866 to 7,582 s each on 4 vCPUs (AMD EPYC).", "r²SCAN+rVV10 relaxation in VASP, 6 runs (96 to 104 atoms): 248 to 1,477 s each on 16 vCPUs (AMD EPYC, Intel Xeon).", "r²SCAN response to a field in VASP, 4 runs (101 to 104 atoms): 1,064 to 2,141 s each on 16 vCPUs (AMD EPYC, Intel Xeon).", "r²SCAN response to a field in VASP (again, by damped steps, as the Born charges had missed their sum rule), 4 runs (101 to 104 atoms): 1,565 to 2,637 s each on 16 vCPUs (AMD EPYC, Intel Xeon).", "r²SCAN+rVV10 force constants in VASP, 4 runs (101 to 104 atoms): 696 to 888 s each on 16 vCPUs (AMD EPYC, Intel Xeon).", "r²SCAN+rVV10 elastic constants in VASP, 6 runs (96 to 104 atoms): 738 to 1,617 s each on 16 vCPUs (AMD EPYC, Intel Xeon).", "HSE06 levels in VASP, 4 runs (101 to 104 atoms): 206 to 272 s each on 16 vCPUs (AMD EPYC, Intel Xeon).", "r²SCAN optical spectrum in VASP, 4 runs (101 to 104 atoms): 499 to 937 s each on 16 vCPUs (AMD EPYC, Intel Xeon)."]}